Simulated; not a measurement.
{"formula": "KCoIO6", "space_group": "P312", "property": "altermagnetism and spin splitting", "method": {"name": "r²SCAN", "program": "dft", "known_error": "Its classing of a given order agreed with a second analysis for all 137 antiferromagnets in our tests, so it is as sure as the calculated order and structure."}, "notes": ["These values belong to the calculated collinear order, which may well not be the real one, and another order would have others.", "The values leave out spin–orbit coupling.", "The remaining notes are on the crystal's structure and ground state.", "r²SCAN can choose the wrong magnetic order, or give one to a crystal that really has none."], "caution": "The crystal's structure or ground state is in some doubt; see the notes after the results.", "values": {"is_altermagnet": false, "largest_spin_moment_within_a_sphere_μB": 0.75}, "structure": {"cell": {"a": 4.974, "c": 6.058}, "sites": [["K", "1a", 0, 0, 0], ["Co", "1d", "1/3", "2/3", 0.5], ["I", "1f", "2/3", "1/3", 0.5], ["O", "6l", 0.0037, 0.3826, 0.6753]], "relaxed_in": "r²SCAN", "starting_structure": "a calculated one from the Open Quantum Materials Database"}, "ground_state": {"method": "r²SCAN", "program": "dft", "energy_above_hull_meV_per_atom": 15, "magnetic_order": "antiferromagnetic"}, "notes_on_the_results": {"notes": ["In the calculated order, spins are opposed in 2/3 of the Co–Co pairs at 4.97 Å and in half at 6.06 Å. The real crystal's pattern can be another.", "It isn't an altermagnet, since a translation takes one spin's atoms to the other's, which makes the two spins' bands the same at every k-point. None of the orders that were searched is one.", "The remaining notes are on the crystal's structure and ground state.", "In its magnetic order, a distortion strains the crystal by up to 0.6% and shifts atoms by up to 0.06 Å, which is averaged out in the structure that is given.", "Without a U, the gap in r²SCAN of a compound with moments on an open d shell can be several times too narrow."]}}